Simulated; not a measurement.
{"formula": "Ti3Nb2Mn", "space_group": "P2_1/m", "property": "relaxed structure and formation energy", "method": {"name": "r²SCAN", "program": "dft", "known_error": "On magnetic metals in our tests, it missed measured formation enthalpies by 0.08 eV per atom and volumes by 2% on average. Its competing phases and elements may have used any of our builds. Put on one zero, their energies agreed within 0.13 meV per atom in nine of ten, but about one magnetic run in fifty ended in another state."}, "notes": ["A learned potential took the relaxation's first steps, and DFT finished it. No distortion of lower symmetry was looked for, except any that an order of spins or orbitals brings, so the crystal may be unstable against one.", "The hull is built from a list of measured and predicted phases of these elements, in the same method. Most of those were relaxed by a learned potential and then loosely by DFT, which in a few left the potential's cell as it was.", "In our tests the cohesive energies of 22 transition metals missed by 0.4 eV per atom on average, and a compound carries its elements' errors in proportion.", "The states at the Fermi level are averaged over about 0.1 eV.", "A label such as Ti1 counts that element's sites, in the structure's order.", "The formation energy is relative to ω-Ti (lower in r²SCAN than its usual form), bcc Nb and antiferromagnetic δ-Mn (lower in r²SCAN than its usual form).", "Our list of phases has no other structure of this formula, so none was compared.", "r²SCAN can give a metal moments that are too large, or that the real one lacks, and can choose the wrong order."], "structure": {"cell": {"a": 5.555, "b": 4.557, "c": 7.989, "beta": 89.07}, "sites": [["Ti", "2e", 0.0005, 0.25, 0.2377], ["Ti", "2e", 0.3206, 0.25, 0.9221], ["Ti", "2e", 0.5002, 0.25, 0.2454], ["Nb", "2e", 0.1791, 0.25, 0.5826], ["Nb", "2e", 0.6784, 0.25, 0.5873], ["Mn", "2e", 0.8302, 0.25, 0.9227]], "relaxed_in": "r²SCAN", "before_relaxation": {"source": "a calculated one from the Alexandria database", "space_group": "P2_1/m", "cell": {"a": 5.581, "b": 4.419, "c": 7.896, "beta": 91.13}, "sites": [["Ti", "2e", 0.0058, 0.25, 0.2153], ["Ti", "2e", 0.3173, 0.25, 0.9301], ["Ti", "2e", 0.5197, 0.25, 0.2567], ["Nb", "2e", 0.1746, 0.25, 0.5851], ["Nb", "2e", 0.677, 0.25, 0.6058], ["Mn", "2e", 0.8276, 0.25, 0.9205]]}}, "values": {"formation_energy_eV_per_atom": -0.014, "energy_above_hull_meV_per_atom": 28, "cohesive_energy_eV_per_atom": 5.04, "band_gap_eV": 0.0, "states_at_fermi_level_per_eV_per_atom": 1.08, "unenhanced_sommerfeld_coefficient_mJ_per_K2_per_mol_of_atoms": 2.55, "density_g_per_cm3": 6.31, "volume_Å3_per_atom": 16.85, "magnetic_order": "ferrimagnetic", "kind_of_order_is_decided_in_this_method": true, "net_moment_μB_per_formula_unit": 0.35, "dimensions_of_bonding": 3, "is_polar": false, "nearest_neighbours_Å": {"Ti–Mn": 2.7, "Nb–Nb": 2.76, "Ti–Ti": 2.78}, "neighbours": {"Ti1": "3 Mn (1 at 2.70 and 2 at 2.77 Å), 5 Ti (2 at 2.78, 1 at 3.06 and 2 at 3.17 Å) and 6 Nb at 2.86 to 3.29 Å", "Ti2": "4 Mn (3 at 2.72 and 1 at 2.83 Å), 8 Ti at 2.78 to 3.29 Å and 2 Nb at 2.84 and 3.31 Å", "Ti3": "5 Ti (3 at 2.78 and 2 at 2.82 Å), 6 Nb (2 at 2.81, 1 at 2.92 and 3 at 3.21 Å) and 3 Mn (1 at 3.14 and 2 at 3.23 Å)", "Nb1": "6 Nb (4 at 2.76 to 2.78 and 2 at 3.31 Å), 7 Ti at 2.84 to 3.21 Å and 1 Mn at 3.31 Å", "Nb2": "6 Nb (4 at 2.76 to 2.78 and 2 at 3.34 Å), 7 Ti at 2.81 to 3.31 Å and 1 Mn at 2.82 Å", "Mn": "10 Ti at 2.70 to 3.23 Å, 2 Nb at 2.82 and 3.31 Å and 2 Mn at 3.22 Å"}, "lowest_mixture_of_other_formulas": [{"formula": "TiMn", "space_group": "Pm-3m", "share_of_atoms": 0.333, "formation_energy_eV_per_atom": -0.124, "structure_is_by_analogy": true}, {"formula": "Nb", "share_of_atoms": 0.333}, {"formula": "Ti", "share_of_atoms": 0.333}], "energy_above_that_mixture_meV_per_atom": 28}, "run_times": {"relaxation_and_ground_state": ["The learned potential PET-OMat, first guess at the structure, which DFT may not use (12 atoms): 13 s on 4 vCPUs (AMD EPYC).", "r²SCAN single point (12 atoms, 48 k-points, spin-polarised): 41 s on 4 vCPUs (AMD EPYC).", "r²SCAN single point (12 atoms, 224 k-points, spin-polarised, light settings): 4.1 min on 16 vCPUs (AMD EPYC).", "r²SCAN relaxation, 3 runs (spin-polarised): from 38 s (24 atoms, 96 k-points, 6 steps) to 1.8 min (24 atoms, 96 k-points, 8 steps) on 16 vCPUs (AMD EPYC), summing to 3.3 min.", "r²SCAN single point, 14 runs (spin-polarised): from 13 s (12 atoms, 224 k-points, light settings) to 50 s (24 atoms, 120 k-points, light settings) on 16 vCPUs (AMD EPYC), summing to 6.2 min.", "r²SCAN single point with band energies (12 atoms, 450 k-points, bands at 304 k-points, spin-polarised): 53 s on 16 vCPUs (AMD EPYC).", "Together these used 3.9 vCPU-hours."]}}